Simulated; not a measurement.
{"formula": "Na2SiO3", "space_group": "Cmc2_1", "property": "relaxed structure and ground state", "method": {"name": "r²SCAN0", "program": "dft", "in_general": "The crystal is relaxed with density functional theory in a plane-wave PAW code, using r²SCAN0, a hybrid of r²SCAN with a quarter of exact exchange, with spin. DFT starts from a learned potential's guess (PET-MAD or PET-OMat) where that lies near the starting structure, and from the starting structure too where the guess goes far. A few collinear magnetic orders are tried wherever a moment survives, and the relaxation keeps the starting symmetry unless such an order lowers it. All this is at 0 K, for perfectly ordered crystals, without zero-point energy, spin–orbit coupling, a Hubbard U or long-range dispersion forces. Here r²SCAN relaxes each crystal first and searches its magnetic orders. r²SCAN0 then relaxes it again on a coarser k-mesh, and its energy is corrected to the usual mesh by the change that r²SCAN shows between the two. In HSE06, where we tested it, that leaves an error of about 2 meV per atom in an insulator, and up to 20 in a metal. Where both functionals give a crystal no moments and a gap of over 0.15 eV, and r²SCAN shows that the coarser mesh displaces its structure, that is corrected in the same way."}, "structure": {"cell": {"a": 10.462, "b": 6.032, "c": 4.764}, "sites": [["Na", "8b", 0.1658, 0.1612, 0], ["Si", "4a", 0, 0.342, 0.4604], ["O", "4a", 0, 0.4141, 0.1219], ["O", "8b", 0.1296, 0.2118, 0.5176]], "relaxed_in": "r²SCAN0", "starting_structure": "a measured one from the Crystallography Open Database", "before_relaxation": {"space_group": "Cmc2_1", "cell": {"a": 10.43, "b": 6.02, "c": 4.81}, "sites": [["Na", "8b", 0.166, 0.161, 0], ["Si", "4a", 0, 0.334, 0.437], ["O", "4a", 0, 0.423, 0.105], ["O", "8b", 0.13, 0.214, 0.5]]}}, "values": {"volume_Å3_per_atom": 12.53, "density_g_per_cm3": 2.7, "formation_energy_eV_per_atom": -2.591, "band_gap_eV": 6.91, "least_direct_gap_eV": 7.22, "magnetic_order": "none"}, "measured": ["Measured at an unlisted temperature: a = 10.430 Å, b = 6.020 Å and c = 4.810 Å (Grund and Pizy, Acta Crystallographica 5, 837, 1952; COD 2310858). The relaxed volume is 0.5% smaller. In the measured cell, the relaxed fractional coordinates put every atom within 0.08 Å of its measured place."], "notes_on_the_results": {"notes": ["Relaxed Na₂SiO₃: space group Cmc2_1, 12 atoms in the primitive cell, 12.53 Å³ per atom, 2.70 g/cm³", "Neighbours: Na has 5 O at 2.28 to 2.51 Å [distorted NaO₅ trigonal bipyramid]. Si has 4 O (2 at 1.59, 1 at 1.66 and 1 at 1.67 Å) [SiO₄ tetrahedron, angles 103 to 117°]. O1 has 2 Si at 1.66 and 1.67 Å (133° apart) and 2 Na at 2.38 Å. O2 has 1 Si at 1.59 Å and 4 Na (2 at 2.28, 1 at 2.35 and 1 at 2.51 Å). The shortest Na–Si distance is 3.00 Å, Si–Si 3.05 Å and Na–Na 3.07 Å.", "Formation energy: −2.591 eV per atom, from bcc Na (space group Im-3m), Si (space group Fd-3m) and O₂ molecules.", "Magnetism: no moments.", "r²SCAN had relaxed the crystal to 12.74 Å³ per atom.", "Band gap (r²SCAN0): 6.91 eV, indirect, from the zone-boundary point k = (0, 0, 0.5) to Γ. The least direct gap is 7.22 eV, at Γ. On this structure r²SCAN's gap is 4.73 eV, and its least direct gap is 5.02 eV. Here k is in the reciprocal axes of the conventional cell."]}, "run_times": {"this_calculation": ["r²SCAN single point, 4 runs (12 atoms): from 6 s (32 k-points) to 14 s (252 k-points) on 4 vCPUs, summing to 39 s.", "r²SCAN relaxation (12 atoms, 72 k-points, 5 steps): 14 s on 4 vCPUs (Intel Xeon 6975P-C).", "r²SCAN0 relaxation (12 atoms, 32 k-points, 6 steps): 59 s on 16 vCPUs (Intel Xeon).", "r²SCAN single point with band energies, 2 runs (12 atoms, 72 k-points): 7 s (bands at 8 k-points) and 19 s (bands at 85 k-points) on 4 vCPUs (Intel Xeon).", "r²SCAN0 single point with band energies (12 atoms, 36 k-points, bands at 1 k-point): 12 s on 16 vCPUs (Intel Xeon).", "Together these used 24 vCPU-minutes."]}}